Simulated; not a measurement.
{"formula": "Tl2Te", "space_group": "C2/c", "property": "a calculation that gave no result", "of": "relaxed structure and ground state", "method": {"name": "r²SCAN-L", "program": "VASP 6.6.1", "in_general": "The crystal is relaxed with density functional theory in VASP, a plane-wave PAW code, using r²SCAN-L, a meta-GGA functional that takes the density's Laplacian in place of the orbitals' kinetic energy, with spin. DFT starts from a learned potential's guess (PET-MAD or PET-OMat) where that lies near the starting structure, and from the starting structure too where the guess goes far. A few collinear magnetic orders are tried wherever a moment survives, and the relaxation keeps the starting symmetry unless such an order lowers it. All this is at 0 K, for perfectly ordered crystals, without zero-point energy, spin–orbit coupling, a Hubbard U or long-range dispersion forces. VASP gives the energies, forces and stresses, and our own optimiser moves the atoms and the cell, with the stress corrected for the finite cutoff. With moments it converges badly in VASP at these settings. In our tests on 16 small magnets a tenth of its runs failed, and only four crystals had a result after four or more hours on 16 CPUs. Four elements that it doesn't take here converged in it to energies that seem too low by over 0.1 eV per atom, and a compound could do the same."}, "notes": ["Its times may leave out other runs that it had begun."], "structure": {"relaxed_in": null, "starting_structure": "a measured one from the Crystallography Open Database", "before_relaxation": {"space_group": "C2/c", "cell": {"a": 15.662, "b": 8.987, "c": 31.196, "beta": 100.76}, "sites": [["Tl", "8f", 0.0086, 0.2388, 0.1425], ["Tl", "8f", 0.0395, 0.2594, 0.8078], ["Tl", "8f", 0.083, 0.0902, 0.5849], ["Tl", "8f", 0.083, 0.4103, 0.9298], ["Tl", "8f", 0.1055, 0.4425, 0.2383], ["Tl", "8f", 0.1348, 0.4749, 0.036], ["Tl", "8f", 0.1456, 0.0757, 0.0003], ["Tl", "8f", 0.1486, 0.0452, 0.695], ["Tl", "8f", 0.195, 0.0964, 0.3124], ["Tl", "8f", 0.2144, 0.2439, 0.4379], ["Tl", "8f", 0.2205, 0.2372, 0.1204], ["Te", "4e", 0, 0.0988, 0.25], ["Te", "8f", 0.0317, 0.2437, 0.4825], ["Te", "8f", 0.1048, 0.41, 0.6284], ["Te", "8f", 0.1131, 0.0634, 0.895], ["Te", "8f", 0.1584, 0.434, 0.3511], ["Te", "8f", 0.2307, 0.2498, 0.774]]}}, "notes_on_the_results": {"notes": ["It was stopped before it finished."]}, "run_times": {"this_calculation": ["The learned potential PET-MAD, first guess at the structure, which DFT may not use (66 atoms): 12 s on 4 vCPUs (Intel Xeon).", "VASP, r²SCAN-L single point, 2 runs (66 atoms, 4 k-points, spin-polarised, light settings): 2.6 to 3.2 h each on 16 vCPUs.", "The learned potential PET-OMat, finite-difference Hessian to precondition DFT's relaxation, 3 runs (66 atoms): 25 to 26 s each on 4 vCPUs, summing to 76 s.", "VASP, r²SCAN-L relaxation, unfinished, 2 runs (66 atoms, 9 k-points): 10 h each on 32 vCPUs (AMD EPYC).", "VASP, r²SCAN-L relaxation (66 atoms, 4 k-points, 6 steps): 6.6 h on 32 vCPUs (Intel Xeon).", "Together these used 944 vCPU-hours."]}}